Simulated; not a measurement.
{"formula": "Hf2Au2Zn15", "space_group": "R-3m", "property": "electric field gradients and quadrupole couplings", "method": {"name": "r²SCAN", "program": "dft", "known_error": "These runs use's own PAW data, which differ from the ground state's."}, "notes": ["The gradients are for atoms at rest. Vzz is the tensor's principal value of largest size. A coupling is the size of eQVzz/h, for the isotope's tabulated quadrupole moment Q (Stone, IAEA, INDC(NDS)-0833, 2021). A site's number counts its element's sites in the structure's order.", "Spin–orbit coupling is left out, which can move the gradients at and beside Hf and Au. In our tests it moved some heavy elements' by next to nothing, and Bi's in Bi₂Se₃ by over half."], "caution": "Some of these results are doubtful; see the notes after them.", "values": {"sites": {"Hf": {"Vzz_1e21_V_per_m2": -2.21, "asymmetry": 0.0, "isotope": "177Hf", "quadrupole_coupling_size_MHz": 180, "highest_NQR_line_MHz": 38.7}, "Au": {"Vzz_1e21_V_per_m2": -3.82, "asymmetry": 0.0, "Vzz_axis": "along c (towards a neighbouring Au)", "isotope": "197Au", "quadrupole_coupling_size_MHz": 50.6, "highest_NQR_line_MHz": 25.3}, "Zn1": {"Vzz_1e21_V_per_m2": -2.21, "asymmetry": 0.25, "isotope": "67Zn", "quadrupole_coupling_size_MHz": 6.53, "highest_NQR_line_MHz": 1.93}, "Zn2": {"Vzz_1e21_V_per_m2": -2.89, "asymmetry": 0.9, "isotope": "67Zn", "quadrupole_coupling_size_MHz": 8.51, "highest_NQR_line_MHz": 2.29}, "Zn3": {"Vzz_1e21_V_per_m2": 2.0, "asymmetry": 0.3, "isotope": "67Zn", "quadrupole_coupling_size_MHz": 5.9, "highest_NQR_line_MHz": 1.74}}}, "structure": {"cell": {"a": 8.759, "c": 12.829}, "sites": [["Hf", "6c", 0, 0, 0.342], ["Au", "6c", 0, 0, 0.1126], ["Zn", "9d", 0.5, 0, 0.5], ["Zn", "18f", 0.3033, 0, 0], ["Zn", "18h", 0.1591, 0.8409, 0.485]], "relaxed_in": "r²SCAN", "starting_structure": "a calculated one from the Alexandria database"}, "ground_state": {"method": "r²SCAN", "program": "dft", "energy_above_hull_meV_per_atom": 22, "magnetic_order": "none"}, "notes_on_the_results": {"notes": ["By Löwdin's projections in the DFT code, Au's d orbitals hold 9.74 electrons, and dxy + dx²−y² − (dxz + dyz)/2 − dz² is +0.01, with z along the axis of Vzz. These counts move charge from anions to cations, so they compare only between sites with like neighbours, and to about 0.03 electron. A positive imbalance makes Vzz more positive, but uneven p orbitals, which aren't counted, often outweigh it.", "The gradient at Au is less sure than the known error says. Those of linear gold(I) were 11 to 38% too small, and those of square-planar gold(III) up to 1.9 mm/s off, most of all where the measured one is near zero.", "At Hf, Zn1, Zn2 and Zn3, a coarser mesh of k-points may change the gradient by up to a quarter, or by 0.04 × 10²¹ V/m² where it is small.", "Where the asymmetry is near 1, Vzz's sign and axis say little."]}, "run_times": {"this_property": ["r²SCAN single point with electric field gradients (19 atoms, 704 k-points): 76 s on 4 vCPUs (Intel Xeon).", "r²SCAN single point with electric field gradients on a coarser k-mesh as a check (19 atoms, 400 k-points): 50 s on 4 vCPUs (Intel Xeon).", "r²SCAN single point (19 atoms, 400 k-points): 26 s on 16 vCPUs (Intel Xeon).", "Together these used 15 vCPU-minutes."]}}